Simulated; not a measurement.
{"formula": "Zr2TiNi2Pd2As4", "space_group": "Pm", "property": "electric field gradients and quadrupole couplings", "method": {"name": "r²SCAN", "program": "our DFT code", "known_error": "In our tests on 74 crystals, 83 quadrupole couplings of various elements lay typically 10% from the measured ones, and within 25% four times in five, though small ones can be far off."}, "notes": ["The gradients are for atoms at rest. Vzz is the tensor's principal value of largest size. A coupling is the size of eQVzz/h, for the isotope's tabulated quadrupole moment Q (Stone, IAEA, INDC(NDS)-0833, 2021). A site's number counts its element's sites in the structure's order."], "caution": "Some of these results are doubtful; see the notes after them.", "values": {"sites": {"Zr1": {"Vzz_1e21_V_per_m2": -3.62, "asymmetry": 0.39, "isotope": "91Zr", "quadrupole_coupling_size_MHz": 15.4, "highest_NQR_line_MHz": 4.49}, "Zr2": {"Vzz_1e21_V_per_m2": -5.73, "asymmetry": 0.93, "isotope": "91Zr", "quadrupole_coupling_size_MHz": 24.4, "highest_NQR_line_MHz": 6.52}, "Ti": {"Vzz_1e21_V_per_m2": -1.76, "asymmetry": 0.59, "isotope": "49Ti", "quadrupole_coupling_size_MHz": 10.5, "highest_NQR_line_MHz": 2.17}, "Ni1": {"Vzz_1e21_V_per_m2": -2.11, "asymmetry": 0.59, "isotope": "61Ni", "quadrupole_coupling_size_MHz": 8.27, "highest_NQR_line_MHz": 4.37}, "Ni2": {"Vzz_1e21_V_per_m2": 1.87, "asymmetry": 0.8, "isotope": "61Ni", "quadrupole_coupling_size_MHz": 7.31, "highest_NQR_line_MHz": 4.03}, "Pd1": {"Vzz_1e21_V_per_m2": null}, "Pd2": {"Vzz_1e21_V_per_m2": null}, "As1": {"Vzz_1e21_V_per_m2": 13.5, "asymmetry": 0.92, "Vzz_axis": "at 44° to its shortest bond (to Pd)", "isotope": "75As", "quadrupole_coupling_size_MHz": 102, "highest_NQR_line_MHz": 57.5}, "As2": {"Vzz_1e21_V_per_m2": 1.43, "asymmetry": 0.73, "Vzz_axis": "at 45° to its shortest bond (to Ni)", "isotope": "75As", "quadrupole_coupling_size_MHz": 10.7, "highest_NQR_line_MHz": 5.82}, "As3": {"Vzz_1e21_V_per_m2": 5.13, "asymmetry": 0.41, "Vzz_axis": "towards a neighbouring Pd", "isotope": "75As", "quadrupole_coupling_size_MHz": 38.6, "highest_NQR_line_MHz": 19.8}, "As4": {"Vzz_1e21_V_per_m2": 9.74, "asymmetry": 0.34, "Vzz_axis": "towards a neighbouring Ni", "isotope": "75As", "quadrupole_coupling_size_MHz": 73.2, "highest_NQR_line_MHz": 37.3}}}, "structure": {"cell": {"a": 6.446, "b": 3.815, "c": 7.446, "beta": 90.7}, "sites": [["Zr", "1a", 0, 0, 0], ["Zr", "1b", 0.0748, 0.5, 0.3774], ["Ti", "1a", 0.5127, 0, 0.8708], ["Ni", "1a", 0.9057, 0, 0.6278], ["Ni", "1b", 0.697, 0.5, 0.1229], ["Pd", "1a", 0.4059, 0, 0.2551], ["Pd", "1b", 0.1669, 0.5, 0.7463], ["As", "1a", 0.3189, 0, 0.5749], ["As", "1a", 0.7849, 0, 0.3178], ["As", "1b", 0.3116, 0.5, 0.0574], ["As", "1b", 0.7684, 0.5, 0.7935]], "relaxed_in": "r²SCAN", "starting_structure": "a calculated one from the Open Quantum Materials Database"}, "ground_state": {"method": "r²SCAN", "program": "our DFT code", "energy_above_hull_meV_per_atom": 50, "magnetic_order": "none"}, "notes_on_the_results": {"notes": ["In 10²¹ V/m², Vzz comes out as −3.11 (asymmetry 0.25) at Pd1 and +3.43 (asymmetry 0.18) at Pd2. That isn't given as a value, since it's what is left of large parts that cancel, on which our codes have disagreed.", "By Löwdin's projections, As1's p orbital along the axis of Vzz holds 1.18 electrons, and the two across it 1.30 each on average; As3's p orbital along the axis of Vzz holds 1.29 electrons, and the two across it 1.32 each on average; As4's p orbital along the axis of Vzz holds 1.24 electrons, and the two across it 1.32 each on average. These counts move charge from anions to cations, so they compare only between sites with like neighbours, and to about 0.03 electron. In our tests an imbalance of under 0.2 electron followed the gradient poorly.", "The gradient at Ni1 and Ni2 is less sure than the known error says. In our repeats of gradients over 0.3 × 10²¹ V/m² that passed our other checks, our DFT code's and VASP's sizes differed by over a quarter at 17 of 48 sites of Ni and 12 of 44 of Ir, against 4% of all others.", "At Zr1, Zr2, Ti, Ni1 and Ni2, a coarser mesh of k-points may change the gradient by up to a quarter, or by 0.04 × 10²¹ V/m² where it is small.", "Where the asymmetry is near 1, Vzz's sign and axis say little."]}, "run_times": {"this_property": ["Our DFT code, r²SCAN single point with electric field gradients, 2 runs (11 atoms): 47 s (480 k-points) and 58 s (1,008 k-points) on 16 vCPUs (Intel Xeon).", "Our DFT code, r²SCAN single point (11 atoms, 480 k-points): 45 s on 16 vCPUs (Intel Xeon).", "Together these used 40 vCPU-minutes."]}}